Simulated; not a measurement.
{"title": "Zn in place of In, by its depth in InN(0001)-2×2 with In adatoms", "sort": "surface segregation", "process": "epitaxy on InN from the vapour, or its doping, pretreatment or contamination", "equation": "Zn (deep) + In (shallow) → Zn (shallow) + In (deep)", "surface": "InN(0001)-2×2 with In adatoms: the face that ends in In, with one adatom over a second-layer atom (the T4 site) and one rest atom in each 2×2 unit. It is clean.", "series": [{"series": "surface segregation, as the crystal changes (dopant: Zn; its sublattice: cation sites; face: (0001)-2×2 with metal adatoms; cover: none)", "what_changes": "the crystal", "here": "InN"}, {"series": "surface segregation, as the dopant changes (its sublattice: cation sites; crystal: InN; face: (0001)-2×2 with metal adatoms; cover: none)", "what_changes": "the dopant", "here": "Zn"}, {"series": "surface segregation, as the face changes (dopant: Zn; its sublattice: cation sites; crystal: InN; cover: none)", "what_changes": "the face", "here": "(0001)-2×2 with metal adatoms"}], "method": {"slab": "The slab has 10 atomic layers, and was built at the bulk's r²SCAN+rVV10 lattice constants. Its lowest two layers are held, as is the underside's ending of H on three dangling bonds in four and BF₃ on the fourth. The top's reconstruction and cover were chosen, and weren't tested against others. The dopant was relaxed from the lattice's sites. No other form, such as an interstitial, was searched for. For this record DFT relaxed all but the 45 held atoms of the slab's 144 (In₆₂ZnB₃N₆₀H₉F₉), in a periodic cell of 12.25 by 12.25 Å at 120° (1.30 nm²) that is 30 Å high.", "dft": "Plane-wave PAW DFT in our DFT code, with a cutoff of 570 eV (around which the plane waves fade out), a 2×2 mesh of k-points shifted from Γ by 0.5 and 0.5 of a step, Gaussian smearing of 0.02 eV and a dipole correction. Structures were converged on r²SCAN+rVV10's own forces, to 0.03 eV/Å unless a doubt says otherwise, by our optimiser, in which a learned potential only chooses the next point. Each energy is then a single point with a search for lower electronic states, magnetic ones included. The values in HSE06-D3(BJ), rev-vdW-DF2 and RPBE are such single points on r²SCAN+rVV10's structures, and not those methods' own minima or saddles. RPBE has no dispersion term, so can put a state that dispersion binds, as it does a large adsorbed molecule, far too high.", "search": "Each slab was relaxed by DFT from the built lattice, with no search for rebuilt forms, so a lower form may exist.", "warnings": "The optimiser's points go through the program's interface for dynamics, which can warn of a trajectory's energy whenever the search jumps to an unrelated structure. A real change of electronic state at a given structure shows against its single point, and is then listed as a doubt."}, "known_errors": ["This sort of step missed our check against measurements. Against 6 measured segregation enthalpies on Si(001) and Ge(001), r²SCAN+rVV10 was off by 0.29 eV on average (53% of their mean size), and too low in 4. On the same structures the error was 0.30 eV (53%) in HSE06-D3(BJ), 0.26 eV (47%) in rev-vdW-DF2, 0.28 eV (51%) in RPBE. Of 9 differences over 0.3 eV between those cases, r²SCAN+rVV10 had the right sign in 8, and was off by 0.39 eV (72%) on average. The references are all one laboratory's, from growth that may not have reached equilibrium, and no compound was checked.", "On our structures, mostly of non-metals, VASP's single points repeated 133 of r²SCAN+rVV10's barriers to 0.008 eV on average (1% of their mean size), and 159 reaction energies to 0.012 eV (1%). A finer k-mesh moved such values by under 0.01 eV on average (under 1%), and by 0.17 eV at most.", "Segregation energies can depend more on the k-mesh than that average, where the dopant gives a carrier. A dopant can also give its carrier to the surface's own states, and its energy then needn't have levelled off by the deep reference's layer.", "Energies are electronic ones, extrapolated to no smearing, with no zero-point, thermal or entropy terms and no spin–orbit coupling. They hold for this slab and coverage, and the slab's size wasn't varied for this case."], "doubts": ["This thin slab has an unscreened field from the crystal's polarisation, which a thick film lacks. It shifts a charged dopant's energy with depth, so these values aren't a thick film's.", "Some of these results are doubtful; see the notes after them."], "values": [{"quantity": "segregation energy to an adatom's place", "definition": "The neutral slab's energy with the Zn atom there, less that with it in the fifth atomic layer, so it's negative where the shallower site is favoured. There is one Zn atom to 130 Å² of the face, so neither state is the dilute bulk's. Where a layer has several such sites, the lowest counts.", "eV": {"r²SCAN+rVV10": -0.1, "HSE06-D3(BJ)": -0.14, "rev-vdW-DF2": -0.16, "RPBE": -0.21}, "agreement": "The slab's 3 methods with dispersion agree on the sign, and span 0.06 eV. RPBE, without dispersion, has the same sign as r²SCAN+rVV10."}, {"quantity": "segregation energy to the top atomic layer (a site that bears an adatom)", "definition": "As for the value before, at this site.", "eV": {"r²SCAN+rVV10": -0.83, "HSE06-D3(BJ)": -0.96, "rev-vdW-DF2": -0.97, "RPBE": -1.01}, "agreement": "The slab's 3 methods with dispersion agree on the sign, and span 0.14 eV, or 17% of r²SCAN+rVV10's value. RPBE, without dispersion, has the same sign as r²SCAN+rVV10."}, {"quantity": "segregation energy to the top atomic layer (a threefold site)", "definition": "As for the value before, at this site.", "eV": {"r²SCAN+rVV10": -0.74, "HSE06-D3(BJ)": -0.72, "rev-vdW-DF2": -0.78, "RPBE": -0.85}, "agreement": "The slab's 3 methods with dispersion agree on the sign, and span 0.06 eV, or 8% of r²SCAN+rVV10's value. RPBE, without dispersion, has the same sign as r²SCAN+rVV10."}, {"quantity": "segregation energy to the third atomic layer", "definition": "As for the value before, at this site.", "eV": {"r²SCAN+rVV10": -0.24, "HSE06-D3(BJ)": -0.23, "rev-vdW-DF2": -0.25, "RPBE": -0.28}, "agreement": "The slab's 3 methods with dispersion agree on the sign, and span 0.02 eV, or 8% of r²SCAN+rVV10's value. RPBE, without dispersion, has the same sign as r²SCAN+rVV10."}], "notes": ["In HSE06-D3(BJ) the total moment of 5 of the states doesn't fit the number of electrons, since levels are partly filled over the k-points. A state with a gap may lie lower in that method.", "rev-vdW-DF2's values are less sure, since the program warned of the state “Zn in the top atomic layer (a threefold site)” and the state “Zn in the third atomic layer” (unconfirmed state).", "RPBE's values are less sure, since the program warned of the state “Zn in the top atomic layer (a threefold site)” and the state “Zn in the third atomic layer” (unconfirmed state)."], "states": {"about": "All of these are r²SCAN+rVV10's, unless a key names another method. An atom's number is its place in the cell, and a bonded neighbour is any atom within about 1.3 times the sum of the covalent radii, which at a saddle can be a mere contact. Atoms' moments are Hirshfeld's. A slab's gap and edges are those of the whole thin slab at its k-points, surface states and underside included, so they aren't the material's own. Those points omit Γ, so they can overstate even the slab's gap, and serve only to compare states. The dipole is the whole cell's, and is positive where its positive end is on top.", "each": [{"state": "Zn in an adatom's place", "formula": "In₆₂ZnB₃N₆₀H₉F₉", "forms_relaxed_by_dft": 1, "bonded_neighbours_Å": {"Zn143": "In4 2.78, In6 2.78, In1 2.78"}, "bader_charges_e": {"Zn143": -0.08}, "moments_muB": {"cell": 2.0, "Zn143": 0.38, "In1": 0.3, "In6": 0.3, "In4": 0.3}, "gap_eV": {"r²SCAN+rVV10": 0.0, "HSE06-D3(BJ)": 0.0}, "dipole_e_Å": 1.67, "positions_Å": "In1 4.10 0.02 20.16; In4 7.13 1.77 20.16; In6 4.09 3.52 20.16; Zn143 5.11 1.77 22.07"}, {"state": "Zn in the top atomic layer (a site that bears an adatom)", "formula": "In₆₂ZnB₃N₆₀H₉F₉", "forms_relaxed_by_dft": 1, "bonded_neighbours_Å": {"Zn6": "N17 1.98, N20 1.98, N16 1.98"}, "bader_charges_e": {"Zn6": 1.05}, "gap_eV": {"r²SCAN+rVV10": 0.0, "HSE06-D3(BJ)": 0.0}, "dipole_e_Å": 1.79, "positions_Å": "Zn6 4.10 3.51 19.67; N16 5.09 1.81 19.46; N17 2.13 3.55 19.45; N20 5.05 5.23 19.45"}, {"state": "Zn in the top atomic layer (a threefold site)", "formula": "In₆₂ZnB₃N₆₀H₉F₉", "forms_relaxed_by_dft": 1, "bonded_neighbours_Å": {"Zn3": "N15 1.97, N17 1.98, N13 1.99"}, "bader_charges_e": {"Zn3": 1.07}, "moments_muB": {"cell": 2.0, "In143": 0.32, "In142": 0.32, "In11": 0.24, "In1": 0.23}, "gap_eV": {"r²SCAN+rVV10": 0.0, "HSE06-D3(BJ)": 0.0}, "dipole_e_Å": 1.76, "positions_Å": "Zn3 1.00 1.80 19.69; N13 1.99 0.08 19.45; N15 -0.95 1.80 19.44; N17 1.99 3.49 19.43"}, {"state": "Zn in the third atomic layer", "formula": "In₆₂ZnB₃N₆₀H₉F₉", "forms_relaxed_by_dft": 2, "bonded_neighbours_Å": {"Zn29": "N42 2.03, N43 2.04, N39 2.06, N17 2.19"}, "bader_charges_e": {"Zn29": 1.1}, "moments_muB": {"cell": 2.0, "In143": 0.33, "In144": 0.33, "In7": 0.22, "In6": 0.22}, "gap_eV": {"r²SCAN+rVV10": 0.0, "HSE06-D3(BJ)": 0.0}, "dipole_e_Å": 1.82, "positions_Å": "N17 2.06 3.57 19.38; Zn29 2.05 3.56 17.19; N39 1.06 1.83 16.67; N42 4.00 3.53 16.61; N43 1.06 5.23 16.60"}, {"state": "Zn in the fifth atomic layer", "formula": "In₆₂ZnB₃N₆₀H₉F₉", "forms_relaxed_by_dft": 2, "bonded_neighbours_Å": {"Zn54": "N64 2.06, N65 2.06, N68 2.06, N42 2.09"}, "bader_charges_e": {"Zn54": 1.12}, "moments_muB": {"cell": 2.0, "In143": 0.32, "In142": 0.31, "In11": 0.24, "In6": 0.23}, "gap_eV": {"r²SCAN+rVV10": 0.0, "HSE06-D3(BJ)": 0.0}, "dipole_e_Å": 1.97, "positions_Å": "N42 4.09 3.53 16.46; Zn54 4.09 3.53 14.38; N64 5.06 1.84 13.73; N65 2.13 3.53 13.74; N68 5.07 5.23 13.74"}]}, "notes_on_the_results": {"doubts": ["As DFT relaxed the state “Zn in the top atomic layer (a site that bears an adatom)”, Zn6–In143 parted.", "The slab is bonded otherwise in the state “Zn in the top atomic layer (a site that bears an adatom)” than in “Zn in the fifth atomic layer” (Zn6–In143 parted), so the energy between them includes that rebuilding.", "In the deep reference the dopant's carrier lies mostly on atoms of the surface. So that is no neutral dopant in the bulk, and each value depends on the reference's depth, through the two charges' attraction."]}, "run_times": ["r²SCAN+rVV10 relaxation in our DFT code, with the learned potential PET-MAD choosing the steps, 7 runs (144 atoms): 966 to 2,588 s each on 32 vCPUs (AMD EPYC, Intel Xeon).", "r²SCAN+rVV10 single point in our DFT code, with a search for lower electronic states, 7 runs (144 atoms): 253 to 1,025 s each on 32 vCPUs (AMD EPYC, Intel Xeon).", "rev-vdW-DF2 single point in our DFT code, with a search for lower electronic states, 5 runs (144 atoms): 168 to 1,998 s each on 32 vCPUs (AMD EPYC, Intel Xeon).", "RPBE single point in our DFT code, with a search for lower electronic states, 5 runs (144 atoms): 105 to 1,309 s each on 32 vCPUs (AMD EPYC, Intel Xeon).", "HSE06-D3(BJ) single point in our DFT code, with a search for lower electronic states, 5 runs (144 atoms): 38 to 47 s each on one H100."]}